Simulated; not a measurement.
{"formula": "Er2Ru2O7", "space_group": "Fd-3m", "property": "electric field gradients and quadrupole couplings", "method": {"name": "r²SCAN", "program": "our DFT code", "known_error": "In our tests on 74 crystals, none a known magnet or with a U, 83 quadrupole couplings lay typically 10% from the measured ones, but small ones can be far off, and in four salts with nearly degenerate d orbitals Fe's Mössbauer splittings were mostly 1.6 to 3 times too large."}, "notes": ["The gradients are for atoms at rest. Vzz is the tensor's principal value of largest size. A coupling is the size of eQVzz/h, for the isotope's tabulated quadrupole moment Q (Stone, IAEA, INDC(NDS)-0833, 2021). A site's number counts its element's sites in the structure's order.", "Any hyperfine field from the 4f moments of Er is left out.", "The remaining notes are on the crystal's structure and ground state.", "Er is calculated as trivalent, with its 4f electrons held in the core, so their moment and levels are left out. Its PAW file is pslibrary's, regenerated with an added f projector that was set by agreement with VASP.", "r²SCAN can choose the wrong magnetic order, or give one to a crystal that really has none."], "caution": "The crystal's structure or ground state is in some doubt; see the notes after the results.", "structure": {"origin_choice": 2, "cell": {"a": 10.08}, "sites": [["Er", "16c", 0, 0, 0], ["Ru", "16d", 0.5, 0.5, 0.5], ["O", "8a", 0.125, 0.125, 0.125], ["O", "48f", 0.4118, 0.125, 0.125]], "relaxed_in": "r²SCAN", "starting_structure": "a measured one from the Crystallography Open Database"}, "values": {"sites": {"Er": {"Vzz_1e21_V_per_m2": null}, "Ru": {"Vzz_1e21_V_per_m2": -15.1, "asymmetry": 0.05, "isotope": "101Ru", "quadrupole_coupling_size_MHz": 168, "highest_NQR_line_MHz": 50.3}, "O1": {"Vzz_1e21_V_per_m2": -0.142, "asymmetry": 0.14, "Vzz_axis": "along ⟨100⟩", "isotope": "17O", "quadrupole_coupling_size_MHz": 0.088, "highest_NQR_line_MHz": 0.026}, "O2": {"Vzz_1e21_V_per_m2": 5.74, "asymmetry": 0.67, "Vzz_axis": "along ⟨110⟩", "isotope": "17O", "quadrupole_coupling_size_MHz": 3.55, "highest_NQR_line_MHz": 0.993}}}, "ground_state": {"method": "r²SCAN", "program": "our DFT code", "energy_above_hull_meV_per_atom": 0, "magnetic_order_without_4f_moments": "antiferromagnetic", "kind_of_order_is_decided_in_this_method": false}, "notes_on_the_results": {"notes": ["In 10²¹ V/m², Vzz comes out as −25.5 (asymmetry 0.07) at Er. That isn't given as a value, since the 4f electrons are frozen as a round shell, which leaves out their own gradient.", "By Löwdin's projections, O1's p orbital along the axis of Vzz holds 1.67 electrons, and the two across it 1.67 each on average; O2's p orbital along the axis of Vzz holds 1.55 electrons, and the two across it 1.70 each on average. These counts move charge from anions to cations, so they compare only between sites with like neighbours, and to about 0.03 electron. In our tests an imbalance of under 0.2 electron followed the gradient poorly.", "The structure's symmetry would allow no gradient at O1, but the magnetic order, or a distortion too slight to be shown, breaks that symmetry.", "The gradients are those of the magnetic state, whose order, uneven filling of the orbitals or slight distortion can give a site a gradient or an asymmetry that the structure's symmetry forbids. Where it makes a site's atoms differ, the largest is given. Vzz runs from +5.55 to +5.74 at O2. An NQR line leaves out the hyperfine field of that order, which would split it.", "The remaining notes are on the crystal's structure and ground state.", "The magnetic order is undecided, since the states that were compared may fill their orbitals differently.", "In its magnetic order, a distortion shifts atoms by up to 0.02 Å, which is averaged out in the structure that is given.", "Without a U, the gap in r²SCAN of a compound with moments on an open d shell can be several times too narrow.", "The ground state leaves out spin–orbit coupling, which is strong on Ru, and can change or remove the moments, and with them the order and any gap."]}, "run_times": {"this_property": ["Our DFT code, r²SCAN single point with electric field gradients (44 atoms, 72 k-points, spin-polarised): 79 s on 16 vCPUs (AMD EPYC).", "Our DFT code, r²SCAN single point (44 atoms, 72 k-points, spin-polarised): 83 s on 16 vCPUs (AMD EPYC).", "Together these used 43 vCPU-minutes."]}}